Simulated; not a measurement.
{"formula": "Sc4TaIr5", "space_group": "P4/mmm", "property": "optical response and colour of a metal", "method": {"name": "r²SCAN", "program": "dft", "known_error": "In our tests on 21 metals, its reflectance near 633 nm missed the measured one by 4 percentage points in the median, but by 19 to 28 in copper, TiN and AuAl₂, and in an earlier test by 38 in VN."}, "notes": ["The spectrum is that of independent particles, without local fields or spin–orbit coupling. The free electrons' damping isn't calculated, but taken as 0.1 eV. The transitions between bands are smeared by 0.1 eV, and their lifetimes, which would smooth peaks and dips, are left out.", "A reflectance is a flat surface's at normal incidence, and the colour is that of its mirror reflection in daylight. They and ε are means over polarisations. The film is free-standing and has that mean ε, and the sunlight is AM1.5G. The sphere is far smaller than the wavelength, and a value for a range is a mean over photon energy. The dip is the lowest clear local minimum from 390 to 750 nm, and its place is only rough.", "These are the figures of the magnetic order that is given, and can change much with that order. The plasma energy and colour can be far off if the moments are false.", "The lowest plasmon is taken as the first energy at which ε₁ rises through zero with an ε₂ under 2, or under 5 if that zero is sharp. The strongest peak of energy loss can lie far higher. Over 8 eV ε₁ often grazes zero, so the plasmon can be many eV wide, and another zero could have counted. Its energy hasn't been tested against measurement."], "caution": "The crystal's structure or ground state is in some doubt; see the notes after the results.", "structure": {"cell": {"a": 3.253, "c": 15.684}, "sites": [["Sc", "2g", 0, 0, 0.2007], ["Sc", "2g", 0, 0, 0.3998], ["Ta", "1a", 0, 0, 0], ["Ir", "1d", 0.5, 0.5, 0.5], ["Ir", "2h", 0.5, 0.5, 0.0942], ["Ir", "2h", 0.5, 0.5, 0.2983]], "relaxed_in": "r²SCAN", "starting_structure": "a calculated one from the Alexandria database"}, "values": {"unscreened_plasma_energy_of_free_electrons_eV": 4.62, "least_unscreened_plasma_energy_over_polarisations_eV": 2.31, "polarisation_of_plasmon_and_onset": "across c", "lowest_plasmon_eV": 13.17, "interband_onset_eV": null, "reflectance_percent": {"450 nm": 36, "550 nm": 45, "633 nm": 59, "650 nm": 61}, "permittivity_at_633_nm": {"ε1": -6.0, "ε2": 14}, "dip_in_reflectance": {"wavelength_nm": 410, "reflectance_percent": 35}, "interband_ε2": {"0.5 eV": 70, "0.75 eV": 43, "1 eV": 40, "1.25 eV": 30, "1.5 eV": 25, "2 eV": 13, "3 eV": 9.6, "5 eV": 19}, "plasmonic_quality_−ε1/ε2_at_633_nm": 0.44, "colour_CIELAB": {"L*": 74, "a*": 6, "b*": 12, "C*": 14}, "sunlight_absorbed_by_an_opaque_piece_percent": 40, "daylight_through_a_10_nm_film_percent": 37, "width_of_hyperbolic_range_eV": 0.0, "absorption_of_a_small_sphere_in_water_um2_per_um3": {"400 to 700 nm": 19, "700 to 1350 nm": 4.5}, "mean_interband_ε2_from_800_to_2500_nm": 39}, "ground_state": {"method": "r²SCAN", "program": "dft", "energy_above_hull_meV_per_atom": 69, "magnetic_order": "ferrimagnetic", "kind_of_order_is_decided_in_this_method": false}, "notes_on_the_results": {"notes": ["The free electrons' plasma energy is 4.62 eV (5.4 across c and 2.3 along c). The plasmon is given for light polarised across c, where the crystal conducts best. That polarisation's ε₁ first rises through zero at 2.26 eV, but with an ε₂ of 8.7 that is too damped to count as a plasmon. The lowest zero that is sharp, or has little loss, is the plasmon at 13.17 eV.", "Up to 8 eV, the mean ε₂ of the transitions between bands has a local peak of 19 at 4.7 eV. For light polarised across c, the ε₂ of the transitions between bands is already over 1 at 0.3 eV, the lowest energy that is looked at, so no onset is given. A clear window, in which it stays under 1 just above the plasmon, is looked for only where the plasmon lies under 5 eV.", "At 633 nm, depending on the polarisation, it reflects 57% across c and 62% along c, a contrast of 5 points.", "Between 0.5 and 5 eV, a small sphere of it in water absorbs with its most prominent peak at 2.42 eV, where its cross-section for each volume is 22 μm² per μm³ and ε is 1.3 + 8.3i for the polarisation that absorbs most. By 5 eV that cross-section has risen further, to 29. The sphere's plasmon needs ε₁ near −3.5 and a small ε₂.", "From 0.51 eV to 1.47 eV, ε₁ is negative for one polarisation and positive for another, and that is the widest of several such stretches. But to count as hyperbolic it has to be larger in size than ε₂ in both, and no such range is 0.05 eV wide. Within that stretch it comes nearest at 0.92 eV, where ε is −35 + 44i across c and 16 + 46i along c.", "The remaining notes are on the crystal's structure and ground state.", "DFT often gives a metal weak moments that the real one lacks, so this one's may not be real."]}, "run_times": {"this_property": ["r²SCAN single point with independent-particle optics (10 atoms, 512 k-points, 128-point k-mesh for the optics, 176 bands, k·p interpolation between the k-points, spin-polarised): 4.2 min on 4 vCPUs (AMD EPYC)."]}}